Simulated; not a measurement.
{"formula": "KCN", "space_group": "Cc", "property": "Bader charges", "method": {"name": "r²SCAN, with Bader's analysis of the density", "program": "our DFT code", "known_error": "In our tests on over 100 crystals, our DFT code's and VASP's mean charges of an element differed by 0.01 e in the median, and by about 0.3 e at most, in perchlorates, where our DFT code's match a calculation with all the electrons."}, "notes": ["A Bader charge is not an oxidation state: in a salt it's usually smaller, and in an alloy it also counts how the atoms share the space.", "Our own script averages the atoms' charges, and gives any maximum of the density on a bond between two like atoms of a non-metal or metalloid to those atoms.", "The remaining notes are on the crystal's structure and ground state.", "The gap in r²SCAN is typically 20 to 30% too narrow, by our tests."], "structure": {"cell": {"a": 7.413, "b": 4.648, "c": 8.294, "beta": 108.94}, "sites": [["K", "4a", 0, 0.1926, 0], ["C", "4a", 0.2288, 0.3247, 0.7086], ["N", "4a", 0.2666, 0.146, 0.8134]], "relaxed_in": "r²SCAN", "starting_structure": "a calculated one from the Materials Project"}, "values": {"mean_charges_e": {"K": 0.87, "C": 0.69, "N": -1.57}, "mean_basin_volumes_Å3": {"K": 21.9, "C": 19.7, "N": 24.8}}, "ground_state": {"method": "r²SCAN", "program": "our DFT code", "energy_above_hull_meV_per_atom": 123, "magnetic_order": "none"}, "run_times": {"this_property": ["Our DFT code, r²SCAN single point with Bader charges (6 atoms, 288 k-points): 12 s on 4 vCPUs (AMD EPYC)."]}}